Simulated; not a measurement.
{"formula": "CoNi2Pt", "space_group": "I-4m2", "property": "magnetic ground state among collinear orders", "method": {"name": "r²SCAN", "program": "dft", "known_error": "On metals of V to Ni other than oxides and halides in our tests, it told rightly whether a magnet has a net moment or is an antiferromagnet in 82 of 96, made strong magnets' net moments 14% too large on average, and gave moments to 13 of 22 that have no magnetic order. Its competing phases and elements may have used any of our builds. Put on one zero, their energies agreed within 0.13 meV per atom in nine of ten, but about one magnetic run in fifty ended in another state."}, "notes": ["The moments are spins alone, and a site's is that within a sphere whose radius is about 0.4 of its atom's shortest bond.", "A label such as Ni1 counts that element's sites, in the structure's order.", "The values with spin–orbit coupling rest on a further run, with no atom moved and the spins started along c. All the others leave it out.", "Moments that are too large can reverse the polarisation's sign, as they do in iron.", "r²SCAN puts the magnetic metals Cr, Fe and Co too low in energy beside many of their compounds, so one that has been made can seem unstable, most of all where that element is among its competing phases.", "In our tests r²SCAN made most magnetic metals' net moments too large, a few by over half. A weak moment can be several times too large, and even a large one may not be real."], "caution": "Some of these results are doubtful; see the notes after them.", "values": {"magnetic_order": "ferromagnetic", "kind_of_order_is_decided_in_this_method": true, "net_moment_μB_per_formula_unit": 3.87, "magnetisation_T": 0.94, "site_moments_μB": {"Co": 2.07, "Ni1": 0.83, "Ni2": 0.85, "Pt": 0.4}, "spin_polarisation_at_fermi_level_percent": -71, "with_spin_orbit": {"sizes_of_spin_moments_μB": {"Co": 2.06, "Ni": 0.83, "Pt": 0.4}, "net_spin_moment_μB_per_formula_unit": 3.85}, "without_it_on_the_same_k_points": {"sizes_of_spin_moments_μB": {"Co": 2.07, "Ni": 0.84, "Pt": 0.41}, "net_spin_moment_μB_per_formula_unit": 3.88}, "list_of_orders": [{"order": "parallel spins", "energy_meV_per_magnetic_atom": 0}, {"order": "spins opposed in none of the Co–Ni1 pairs at 2.57 Å and all at 3.62 Å (0.9 μB on only half of the Ni)", "energy_meV_per_magnetic_atom": 92}, {"order": "spins opposed in 1/4 of the Co–Ni2 pairs at 2.57 Å, 1/4 of the Co–Ni1 pairs at 2.57 Å and half at 3.62 Å (0.7 μB on Ni)", "energy_meV_per_magnetic_atom": 93}]}, "structure": {"cell": {"a": 3.635, "c": 7.239}, "sites": [["Co", "2a", 0, 0, 0], ["Ni", "2b", 0, 0, 0.5], ["Ni", "2c", 0, 0.5, 0.25], ["Pt", "2d", 0, 0.5, 0.75]], "relaxed_in": "r²SCAN", "starting_structure": "a calculated one from the Alexandria database"}, "ground_state": {"method": "r²SCAN", "program": "dft", "energy_above_hull_meV_per_atom": 19}, "notes_on_the_results": {"notes": ["By their coarse meshes of k-points, the list's energies can be several meV off.", "The polarisation is averaged over about 0.1 eV, and is negative since it favours the minority spin.", "This is the lowest state found from 14 collinear starts. The list's distances and energies, per Co or Ni atom, are from rougher runs with fewer k-points, on the structure relaxed from parallel spins. With the two compared states relaxed and with the full k-points, the best other state lies 94 meV per Co or Ni atom higher. The list leaves out further states, from +103 up."]}}